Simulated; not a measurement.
{"formula": "KSi2P3", "space_group": "C2/c", "property": "relaxed structure and ground state", "method": {"name": "r²SCAN-L", "program": "VASP 6.6.1", "in_general": "The crystal is relaxed with density functional theory in VASP, a plane-wave PAW code, using r²SCAN-L, a meta-GGA functional that takes the density's Laplacian in place of the orbitals' kinetic energy, with spin. DFT starts from a learned potential's guess (PET-MAD or PET-OMat) where that lies near the starting structure, and from the starting structure too where the guess goes far. A few collinear magnetic orders are tried wherever a moment survives, and the relaxation keeps the starting symmetry unless such an order lowers it. All this is at 0 K, for perfectly ordered crystals, without zero-point energy, spin–orbit coupling, a Hubbard U or long-range dispersion forces. VASP gives the energies, forces and stresses, and our own optimiser moves the atoms and the cell, with the stress corrected for the finite cutoff. With moments it converges badly in VASP at these settings. In our tests on 16 small magnets a tenth of its runs failed, and only four crystals had a result after four or more hours on 16 CPUs. Four elements that it doesn't take here converged in it to energies that seem too low by over 0.1 eV per atom, and a compound could do the same.", "caveats": ["In our tests this functional took one or more elements, which it isn't run on, to energies that seem too low by over 0.1 eV per atom. A compound could do the same."]}, "values": {"volume_Å3_per_atom": 22.44, "density_g_per_cm3": 2.32, "formation_energy_eV_per_atom": -0.412, "band_gap_eV": 1.17, "least_direct_gap_eV": 1.26, "magnetic_order": "none"}, "structure": {"cell": {"a": 10.157, "b": 10.156, "c": 21.037, "beta": 96.95}, "sites": [["K", "8f", 0.0789, 0.1877, 0.0675], ["K", "8f", 0.1705, 0.437, 0.4324], ["Si", "4e", 0, 0.0604, 0.25], ["Si", "4e", 0, 0.5643, 0.25], ["Si", "8f", 0.0312, 0.1877, 0.8742], ["Si", "8f", 0.2189, 0.4378, 0.6262], ["Si", "8f", 0.248, 0.1877, 0.75], ["P", "8f", 0.0783, 0.3131, 0.5632], ["P", "8f", 0.1016, 0.4302, 0.1846], ["P", "8f", 0.1156, 0.0553, 0.6834], ["P", "8f", 0.1344, 0.1943, 0.3154], ["P", "8f", 0.1491, 0.3201, 0.8166], ["P", "8f", 0.1722, 0.0626, 0.9369]], "relaxed_in": "r²SCAN-L", "starting_structure": "a measured one from the Crystallography Open Database", "before_relaxation": {"space_group": "C2/c", "cell": {"a": 10.133, "b": 10.138, "c": 21.118, "beta": 96.88}, "sites": [["K", "8f", 0.079, 0.1879, 0.067], ["K", "8f", 0.1706, 0.4373, 0.433], ["Si", "4e", 0, 0.061, 0.25], ["Si", "4e", 0, 0.564, 0.25], ["Si", "8f", 0.031, 0.1875, 0.8736], ["Si", "8f", 0.2192, 0.4375, 0.6266], ["Si", "8f", 0.2484, 0.1877, 0.75], ["P", "8f", 0.0787, 0.3125, 0.5639], ["P", "8f", 0.1013, 0.4301, 0.1847], ["P", "8f", 0.1156, 0.0556, 0.6838], ["P", "8f", 0.134, 0.1953, 0.3153], ["P", "8f", 0.1488, 0.3195, 0.8164], ["P", "8f", 0.1718, 0.0623, 0.9361]]}}, "measured": ["Measured at an unlisted temperature: a = 10.133 Å, b = 10.138 Å, c = 21.118 Å and β = 96.88° (Feng et al., Journal of Solid State Chemistry, 2013; COD 1562574). The relaxed volume is the same. In the measured cell, the relaxed fractional coordinates put every atom within 0.02 Å of its measured place."], "notes_on_the_results": {"notes": ["Relaxed KSi₂P₃: space group C2/c, 48 atoms in the primitive cell, 22.44 Å³ per atom, 2.32 g/cm³", "Neighbours: K1 and K2 have 8 P at 3.26 to 3.59 Å and 2 K at 3.58 to 3.60 Å. Si1, Si2 and Si5 have 4 P at 2.26 to 2.27 Å [SiP₄ tetrahedron, angles 105 to 117°]. Si3 and Si4 have 4 P at 2.22 to 2.26 Å [SiP₄ tetrahedron, angles 107 to 115°]. P1 and P6 have 2 Si at 2.22 Å (108° apart) and 4 K at 3.26 to 3.59 Å. P2, P3, P4 and P5 have 3 Si at 2.25 to 2.27 Å and 2 K at 3.45 to 3.47 Å. The shortest Si–Si distance is 3.56 Å.", "Formation energy: −0.412 eV per atom, from bcc K (space group Im-3m), Si (space group Fd-3m) and black P (space group Cmce; measured enthalpies usually start from red P or else from white P, which lies higher).", "Magnetism: no moments survive from a start with parallel spins.", "Band gap (r²SCAN-L): 1.17 eV, indirect, from a point near k = (0.3, 0.3, 0) to Γ. At their nearest, the two edges' k-points lie 0.26 Å⁻¹ apart. The least direct gap is 1.26 eV, at a point near k = (0, 0.04, 0). Here k is in the reciprocal axes of the conventional cell."]}, "run_times": {"this_calculation": ["The learned potential PET-MAD, first guess at the structure, which DFT may not use (48 atoms): 13 s on 4 vCPUs (AMD EPYC).", "VASP, r²SCAN-L single point, 2 runs (48 atoms): 15 min (24 k-points) and 25 min (9 k-points, spin-polarised, light settings) on 16 vCPUs (AMD EPYC).", "The learned potential PET-OMat, finite-difference Hessian to precondition DFT's relaxation (48 atoms): 17 s on 4 vCPUs (AMD EPYC).", "VASP, r²SCAN-L relaxation (48 atoms, 9 k-points, 3 steps): 27 min on 16 vCPUs (AMD EPYC).", "VASP, r²SCAN-L single point with band energies (48 atoms, 15 k-points, bands at 117 k-points): 61 min on 16 vCPUs (AMD EPYC).", "Together these used 34 vCPU-hours."]}}